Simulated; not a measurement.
{"formula": "Sr2Ca(BO3)2", "space_group": "R-3m", "property": "point defect", "of": {"defect": "O vacancy"}, "method": {"name": "DD-RSH-CAM supercell at one k-point, with the atoms held where r²SCAN left them after a search in PBEsol, and corrected for its size", "program": "VASP 6.6.1, with our DFT code for the band gap and the permittivities, and pydefect 0.10.1 for the correction", "known_error": "Seven anion vacancies' levels were 0.2 eV from measured ones on average."}, "notes": ["Charges from +2 to 0 were calculated, in a supercell of 66 atoms whose images lie 10.0 Å apart. There, at one mean-value k-point, away from Γ, VASP relaxed five defect structures with PBEsol, and then, with r²SCAN, the best at each charge that the defect held. A relaxation stops, often at its first step in the second functional, once it is predicted to gain under 4 meV more in the first or 8 meV in the second, and that gain is counted. One that runs out of steps may have up to 50 meV left. The size correction (after Kumagai and Oba) uses a static permittivity of 8.8 to 12.8 by axis.", "In our tests on nine oxides of Zn, Cd or main-group metals, DD-RSH-CAM's gap was always wider than the measured one, by 0.7 eV on average. So this gap may be too wide, and levels may lie nearer one edge or both than is given.", "The remaining notes are on the crystal's structure and ground state.", "The gap in r²SCAN is typically 20 to 30% too narrow, by our tests."], "caution": "Some of these results are doubtful; see the notes after them.", "values": {"host_band_gap_eV": 7.23, "stable_charges": [2, 1, 0], "further_charges_may_be_stable": true, "transition_levels": [{"charges": "+2/+1", "above_valence_band_eV": 4.24, "below_conduction_band_eV": 2.99}, {"charges": "+1/0", "above_valence_band_eV": 4.53, "below_conduction_band_eV": 2.7}]}, "structure": {"cell": {"a": 5.293, "c": 17.506}, "sites": [["Sr", "6c", 0, 0, 0.2103], ["Ca", "3a", 0, 0, 0], ["B", "6c", 0, 0, 0.4224], ["O", "18h", 0.1504, 0.8496, 0.5773]], "relaxed_in": "r²SCAN", "starting_structure": "a calculated one from the Open Quantum Materials Database"}, "ground_state": {"method": "r²SCAN", "program": "our DFT code", "energy_above_hull_meV_per_atom": 30, "magnetic_order": "none"}, "notes_on_the_results": {"notes": ["The perfect crystal gains by a distortion that a defect or a carrier set off in another calculation, so it is probably unstable at 0 K, and these numbers are for the undistorted form.", "VASP then ran DD-RSH-CAM on three of the defect's structures and on the perfect cell, with the atoms held. Those are the states that were stable in r²SCAN or might become so, and the hybrid hasn't tested any other charge. The valence-band top is the perfect cell's highest level, moved by r²SCAN's step from its k-point to the true top, and the gap of 7.2 eV is DD-RSH-CAM's by our DFT code. DD-RSH-CAM's share of exact exchange falls from 100% at short range to 33% at long range, which is the inverse of the crystal's electronic permittivity, and is half way between at 0.3 Å.", "As the Fermi level rises through the gap, the defect's charge goes from +2 to +1, then 0. (+2/+1) lies 4.24 eV above the valence-band top and 2.99 eV below the conduction-band bottom. (+1/0) lies 4.53 eV above the valence-band top and 2.70 eV below the conduction-band bottom. No negative state was found to be stable in the gap.", "Counting from the valence-band top, the study from r²SCAN's energies, in HSE06's gap of 5.2 eV, has (+2/+1) at 2.67 eV; (+1/0) at 3.05 eV. That puts (+2/+1) 2.55 eV and (+1/0) 2.17 eV below HSE06's conduction-band bottom.", "At a charge of +2, its nearest B (at first 1.38 Å away) moves about 0.15 Å outwards. At a charge of +1, with one unpaired electron and 83% of the atoms' spin on one B and two O, its nearest B (at first 1.38 Å away) moves about 0.05 Å inwards. At a charge of 0, its nearest B (at first 1.38 Å away) moves about 0.05 Å inwards.", "At a charge of 0, DD-RSH-CAM leaves a force of 0.9 eV/Å, net of any in the perfect cell, on an atom, so that state might gain up to some tenths of an eV by relaxing.", "No run was made at a negative charge, since the search stops where PBEsol shows no level of the defect's own for more electrons, so such a state isn't ruled out.", "The remaining notes are on the crystal's structure and ground state.", "Another structure of this formula, one from OQMD in space group C2/m, lies 27 meV per atom below the crystal."]}, "run_times": {"this_property": ["Our DFT code, r²SCAN DFPT permittivity and Born charges with their ground state (11 atoms, 108 k-points, further k-points of its own for the field's response): 12 s on 16 vCPUs (Intel Xeon).", "Our DFT code, RPA@r²SCAN dielectric matrix at one q-point with its ground state (11 atoms, 4 k-points, 1,271 empty bands, 150 eV screening cutoff): 17 s on 16 vCPUs (Intel Xeon).", "Our DFT code, DD-RSH-CAM single point (11 atoms, 50 k-points): 20 s on 16 vCPUs (Intel Xeon).", "Our DFT code, DD-RSH-CAM's screened stand-in single point with band energies (11 atoms, 50 k-points, bands at 1 k-point): 12 s on 16 vCPUs (AMD EPYC).", "Our DFT code, r²SCAN single point (11 atoms, 108 k-points): 6 s on 4 vCPUs (AMD EPYC).", "Our DFT code, HSE06 single point with band energies (11 atoms, 50 k-points, bands at 1 k-point): 22 s on 16 vCPUs (AMD EPYC).", "Our DFT code, r²SCAN single point with band energies (11 atoms, 196 k-points, bands at 4 k-points): 11 s on 4 vCPUs (AMD EPYC).", "Our DFT code, r²SCAN DFPT Γ-point phonons, permittivity and Born charges with their ground state (11 atoms, 108 k-points, further k-points of its own for the field's response): 19 s on 16 vCPUs (AMD EPYC).", "pydefect, finite-size charge corrections, 8 runs: 2 to 4 s each on 4 vCPUs, summing to 18 s.", "Its runs, timed or not, include those on the perfect crystal, and the semilocal search for the defect's structures."]}}